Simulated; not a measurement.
{"formula": "Y2Au6Ga", "space_group": "P-3m1", "property": "electric field gradients and quadrupole couplings", "method": {"name": "r²SCAN", "program": "dft", "known_error": "These runs use's own PAW data, which differ from the ground state's."}, "notes": ["The gradients are for atoms at rest. Vzz is the tensor's principal value of largest size. A coupling is the size of eQVzz/h, for the isotope's tabulated quadrupole moment Q (Stone, IAEA, INDC(NDS)-0833, 2021).", "Spin–orbit coupling is left out, which can move the gradients at and beside Au. In our tests it moved some heavy elements' by next to nothing, and Bi's in Bi₂Se₃ by over half."], "caution": "Some of these results are doubtful; see the notes after them.", "structure": {"cell": {"a": 6.256, "c": 5.346}, "sites": [["Y", "2d", "1/3", "2/3", 0.1778], ["Au", "6i", 0.1827, 0.8173, 0.6927], ["Ga", "1a", 0, 0, 0]], "relaxed_in": "r²SCAN", "starting_structure": "a guess, made by putting other elements into a known structure and scaling its cell"}, "values": {"sites": {"Y": {"Vzz_1e21_V_per_m2": -3.01, "asymmetry": 0.0}, "Au": {"Vzz_1e21_V_per_m2": -7.31, "asymmetry": 0.35, "Vzz_axis": "at 33° to its shortest bond (to Ga)", "isotope": "197Au", "quadrupole_coupling_size_MHz": 96.6, "highest_NQR_line_MHz": 49.3}, "Ga": {"Vzz_1e21_V_per_m2": 0.98, "asymmetry": 0.0, "isotope": "69Ga", "quadrupole_coupling_size_MHz": 4.06, "highest_NQR_line_MHz": 2.03}}}, "ground_state": {"method": "r²SCAN", "program": "dft", "energy_above_hull_meV_per_atom": 51, "magnetic_order": "none"}, "notes_on_the_results": {"notes": ["By Löwdin's projections in the DFT code, Au's d orbitals hold 9.67 electrons, and dxy + dx²−y² − (dxz + dyz)/2 − dz² is 0.00, with z along the axis of Vzz. These counts move charge from anions to cations, so they compare only between sites with like neighbours, and to about 0.03 electron. A positive imbalance makes Vzz more positive, but uneven p orbitals, which aren't counted, often outweigh it.", "The gradient at Au is less sure than the known error says. Those of linear gold(I) were 11 to 38% too small, and those of square-planar gold(III) up to 1.9 mm/s off, most of all where the measured one is near zero.", "At Y and Ga, a coarser mesh of k-points may change the gradient by up to a quarter, or by 0.04 × 10²¹ V/m² where it is small."]}, "run_times": {"this_property": ["r²SCAN single point with electric field gradients (9 atoms, 2,535 k-points): 2.7 min on 4 vCPUs (Intel Xeon).", "r²SCAN single point with electric field gradients on a coarser k-mesh as a check (9 atoms, 1,200 k-points): 21 s on 4 vCPUs (AMD EPYC).", "r²SCAN single point (9 atoms, 576 k-points): 32 s on 4 vCPUs (Intel Xeon).", "Together these used 14 vCPU-minutes."]}}